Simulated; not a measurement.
{"fragment": "RuI", "formula": "RuI", "face": "Ru(0001)", "about": "Part of a network of reactions for the thermal atomic layer deposition of Ru on itself. The slab was cut from the crystal at rev-vdW-DF2's lattice (a = 2.711, c = 4.276 Å), and is 6.4 Å thick, with its lowest 50% of atoms held. In rev-vdW-DF2's tests of this slab with Cl, CO and an adatom, a finer k-mesh than the energies' moved an energy of adsorption by up to 0.01 eV (0.5%), a wider cell (where the site was the same) by 0.01 eV (0.6%), and more held layers by 0.07 eV (3.3%), where the percentages are of those energies' mean size.", "method": "Plane-wave PAW DFT. rev-vdW-DF2 made the structures and vibrations, from starts that learned potentials proposed, and r²SCAN+rVV10, optB88-vdW and RPBE are single points on those structures. optB88-vdW is close kin to rev-vdW-DF2, so their agreement shows little, and RPBE has no dispersion, so it binds large fragments too weakly. A star marks what is adsorbed. Each fragment is alone in its cell on a clean face, where a film that grows is crowded and rough. Energies are electronic, with no zero-point energy unless they say so. The slab is Ru64, with its lowest 32 atoms held, in a cell of 1.02 nm² by 22.5 Å, with a dipole correction. Its k-mesh is 2×2 shifted for structures and 3×3 shifted for energies, which are extrapolated from a Gaussian smearing of 0.2 eV. Each energy had a search for lower electronic states. rev-vdW-DF2's also tested for a magnet, and the other methods have spin only where it found one. Free molecules and solids were relaxed in rev-vdW-DF2 too, in cells and meshes of their own, and each method has one cutoff for them and the slab. Atoms count as bonded within 1.22 times the sum of their covalent radii plus 0.1 Å, and hollows of different stacking aren't told apart. Wavenumbers are with the slab held still, so by the reduced mass the stretch of a bond to one of its atoms is too low, by up to about half where that atom is much the lighter.", "search": "The learned potential PET-MAD relaxed 40 starts, which were made by docking it at random sites. It then tried 16 changes to the lowest. Another learned potential relaxed 48 more starts. DFT relaxed 5 of the proposed structures.", "known_errors": ["Against 9 binding energies of H, O and small molecules on Ru, Rh and Ir, derived from measurements, the mean absolute error was 0.33 eV (29% of the mean size) in rev-vdW-DF2, 0.49 (43%) in r²SCAN+rVV10, 0.33 (29%) in optB88-vdW and 0.29 (25%) in RPBE. In rev-vdW-DF2, all of them were too strong. RPBE's error is mostly that of NH₃ and two alkanes, which it binds too weakly or not at all. In rev-vdW-DF2, 7 differences between them of over 0.2 eV (0.61 on average) were 25% off, and 100% had the right sign. So rev-vdW-DF2 missed our pass mark (0.2 eV and 25%, with differences under 50% off and 85% right in sign). Trends between faces are barely tested. No measured case had a halogen, a precursor or a large ligand, or was on Mo or a compound.", "In all 26 whole reactions that were checked against tabulated enthalpies (of metal halides, carbonyls and RuO₄), all four methods put the way from the gaseous precursor to the film too far uphill, by a mean 1.6 to 1.9 eV a molecule (47% to 57% of the mean size). Their spread doesn't show this error, and how it's shared among the steps is unknown.", "A random 75 early fragments were searched again, about three times as hard and from another seed. In rev-vdW-DF2 that found a state over 0.1 eV lower (3% of a mean formation energy) in 6 of them, by at most 0.8 eV. The larger ones among them had had about 50 to 65 starts on PET-MAD, where later ones have 112."], "first_starts_that_became_something_else_on_PET-MAD": {"Ru* + I*": 14}, "formation_energy_eV": {"reaction": "Ru(solid) + HI(g) → RuI* + 0.5 H2(g)", "rev-vdW-DF2": -0.68, "r²SCAN+rVV10": -0.87, "optB88-vdW": -0.78, "RPBE": -0.23, "range": "0.64 eV, 100% of their mean size (0.19 eV without RPBE)", "signs": "agree"}, "in_rev-vdW-DF2": {"bonded": "Ru to 3 Ru; I to 1 Ru", "bonds_to_the_slab_Å": {"Ru1–Ru(s)": [2.35, 2.35, 2.51], "I2–Ru(s)": [2.73]}, "own_bonds_Å": {"Ru1–I2": 2.77}, "bader_charge_e": -0.2, "bader_charges_e": {"Ru1": 0.03, "I2": -0.23}, "work_function_eV": {"clean": 5.3, "with_it": 5.02}, "d_band_centre_of_the_bonded_atoms_when_clean_eV": -1.46, "largest_move_of_a_slab_atom_Å": 0.17, "wavenumbers_cm-1": "11 55 85 111 131 205", "structure_Å": "Ru1 0.00 0.00 1.72; I2 -2.23 1.29 2.75; Ru(s) -1.32 -0.98 0.04; Ru(s) 1.64 -0.95 0.07; Ru(s) 0.19 1.63 0.04; Ru(s) -2.57 1.48 0.04"}, "doubts": ["Some of these results are doubtful; see the notes after them."], "notes_on_the_results": {"doubts": ["It has a pose 0.17 eV lower in rev-vdW-DF2 that counts as broken, though its Ru–I distance is only 3.49 Å, so its energy depends on where a bond is taken to end.", "In DFT 4 of its 5 starts didn't stay whole, and the lowest of those became Ru* + I*, so this minimum may be a high and short-lived one, whose energy is no guide to how strongly the face binds it."]}, "run_times": ["a search for a fragment's poses with the learned potential PET-MAD (66 atoms): 127 s on 16 vCPUs (AMD EPYC).", "relaxations with a learned potential, and not DFT (66 atoms): 6 s on one shared H100.", "rev-vdW-DF2 relaxation of a slab, 6 runs (64 to 66 atoms): 29 to 184 s each on 16 vCPUs (AMD EPYC).", "rev-vdW-DF2 single point on a slab, with a search for lower electronic states, 3 runs (64 to 66 atoms): 16 to 381 s each on 16 vCPUs (AMD EPYC).", "r²SCAN+rVV10 single point on a slab, with a search for lower electronic states, 2 runs (64 to 66 atoms): 130 to 152 s each on 16 vCPUs (AMD EPYC).", "optB88-vdW single point on a slab, with a search for lower electronic states, 2 runs (64 to 66 atoms): 32 to 77 s each on 16 vCPUs (AMD EPYC).", "RPBE single point on a slab, with a search for lower electronic states, 2 runs (64 to 66 atoms): 24 to 53 s each on 16 vCPUs (AMD EPYC).", "rev-vdW-DF2 force constants of an adsorbate by finite differences in the DFT code (66 atoms): 168 s on 16 vCPUs (AMD EPYC)."]}